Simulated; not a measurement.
{"formula": "UTeSe", "space_group": "Pnma", "property": "a calculation that gave no result", "of": {"calculation": "a slab", "settings": {"faces": 3, "most_electrons": 2100, "hybrid_electrons": 1200, "states": true, "thickness": 12, "hybrid": false}, "face": "(1 0 0)", "cut": "2 of 2"}, "method": {"name": "a slab, for the crystal as relaxed in r²SCAN+rVV10", "program": "dft"}, "notes": ["The remaining notes are on the crystal's structure and ground state.", "A partly filled 5f shell has several states in r²SCAN, and a calculation can end in one that is up to 0.1 eV per atom above the lowest, with another gap and another ranking of the magnetic orders. In our tests, r²SCAN's volumes for metals with moments on uranium ran from 4% too small to 7% too large.", "DFT can miss strong correlation in the 5f bands of uranium, so the real states at the Fermi level may be quite different.", "r²SCAN+rVV10 can give a metal moments that are too large, or that the real one lacks, and can choose the wrong order."], "caution": "Some of these results are doubtful; see the notes after them.", "structure": {"cell": {"a": 7.878, "b": 4.335, "c": 9.234}, "sites": [["U", "4c", 0.2222, 0.25, 0.129], ["Te", "4c", 0.4684, 0.25, 0.8399], ["Se", "4c", 0.3562, 0.25, 0.4307]], "relaxed_in": "r²SCAN+rVV10", "starting_structure": "a calculated one from the Materials Project"}, "ground_state": {"method": "r²SCAN+rVV10", "program": "dft", "energy_above_hull_meV_per_atom": 0, "magnetic_order": "antiferromagnetic", "kind_of_order_is_decided_in_this_method": false}, "notes_on_the_results": {"notes": ["Those differ slightly, which adds to the error of any difference between the runs, and can by itself fail a check.", "The slab of (1 0 0) gave no values. A run needed more time or memory than it was given.", "The remaining notes are on the crystal's structure and ground state.", "Learned potentials relaxed some other structures of this formula and put them higher, and DFT didn't calculate them, so one may still be lower.", "The ground state's moments on uranium are the spins alone, without the orbital moments that spin–orbit coupling brings. The real moments on uranium, and their order, may be quite different, and in many such metals they vanish.", "The magnetic order is undecided, since the lowest states are too close to rank with confidence.", "In its magnetic order, a distortion strains the crystal by up to 0.3% and shifts atoms by up to 0.02 Å, which is averaged out in the structure that is given."]}, "run_times": {"this_calculation": ["The learned potential PET-OMat, first guess at the structure, which DFT may not use (24 atoms): 9 s on 4 vCPUs (AMD EPYC).", "The learned potential PET-OMat, screening and relaxations of candidate slabs, 4 runs (at most 96 atoms): from 30 s (1 face) to 5.1 min (12 faces) on 16 vCPUs, summing to 8.9 min.", "r²SCAN+rVV10 relaxation in a fixed cell (24 atoms, 27 k-points, spin-polarised, cell with vacuum, 5 steps): 31 min on 16 vCPUs (AMD EPYC).", "r²SCAN+rVV10 relaxation in a fixed cell, 2 runs (48 atoms, spin-polarised, cell with vacuum): 2.6 h (18 k-points, 7 steps) and 4.4 h (27 k-points, 6 steps) on 32 vCPUs.", "r²SCAN+rVV10 single point, 2 runs (spin-polarised, cell with vacuum): 24 min (48 atoms, 39 k-points) and 33 min (24 atoms, 65 k-points) on 32 vCPUs.", "r²SCAN+rVV10 single point, 2 runs (24 atoms, spin-polarised): 3.1 min (351 k-points) and 3.1 min (390 k-points) on 16 vCPUs (AMD EPYC).", "r²SCAN+rVV10 relaxation in a fixed cell, with its SCF unconverged, 3 runs (48 atoms, spin-polarised, cell with vacuum): from 24 min (18 k-points) to 2.5 h (27 k-points, 4 steps) on 16 vCPUs (AMD EPYC), summing to 3.3 h.", "r²SCAN+rVV10 relaxation in a fixed cell, unfinished (48 atoms, 18 k-points, spin-polarised, cell with vacuum): 5.0 h on 32 vCPUs (AMD EPYC).", "r²SCAN+rVV10 single point, with its SCF unconverged, 2 runs (48 atoms, 52 k-points, spin-polarised, cell with vacuum): 40 to 92 min each on 32 vCPUs (AMD EPYC).", "r²SCAN+rVV10 single point, out of memory (48 atoms, 52 k-points, spin-polarised, cell with vacuum): 5 s on 32 vCPUs (AMD EPYC).", "Together these used 552 vCPU-hours."]}}